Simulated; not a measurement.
{"formula": "Fe2HfF8", "space_group": "I-42m", "property": "a calculation that gave no result", "of": {"calculation": "piezoelectricity"}, "method": {"name": "piezoelectricity, for the crystal as relaxed in r²SCAN+U (U = 2.5 eV on Fe)", "program": "dft"}, "notes": ["Perturbation theory here doesn't take r²SCAN+U with spin. So this calculation moves atoms for the vibrations and the Born charges, and takes the electronic permittivity from HSE06, or failing that from PBEsol. It also repeats the whole in PBEsol, for comparison.", "The remaining notes are on the crystal's structure and ground state.", "In our tests on five chlorides and bromides, the gap in r²SCAN with a U was up to 1.5 eV too narrow. We have tested no fluoride, whose gap may be several eV too narrow.", "r²SCAN+U can choose the wrong magnetic order, or give one to a crystal that really has none."], "structure": {"cell": {"a": 4.954, "c": 10.591}, "sites": [["Fe", "4e", 0, 0, 0.3236], ["Hf", "2a", 0, 0, 0], ["F", "8i", 0.186, 0.186, 0.1694], ["F", "8i", 0.2294, 0.2294, 0.4363]], "relaxed_in": "r²SCAN+U (U = 2.5 eV on Fe)", "starting_structure": "a calculated one from the Open Quantum Materials Database"}, "ground_state": {"method": "r²SCAN+U", "program": "dft", "energy_above_hull_meV_per_atom": 9, "magnetic_order": "antiferromagnetic"}, "notes_on_the_results": {"notes": ["Under a small strain the magnetic atoms' orbitals changed their filling, so the response couldn't be followed.", "The remaining notes are on the crystal's structure and ground state.", "The crystal's relaxation began in space group I-4 with 11 atoms in the primitive cell, and ended within 0.03 Å of the higher symmetry of space group I-42m."]}, "run_times": {"this_calculation": ["r²SCAN+U finite-difference Γ-point phonons with their ground state (11 atoms, 75 k-points, spin-polarised): 3.7 min on 16 vCPUs (Intel Xeon).", "r²SCAN+U single point with Berry-phase polarisation, 17 runs (11 atoms, 5×5×5 k-mesh, spin-polarised): 17 to 63 s each on 4 vCPUs (Intel Xeon), summing to 9.3 min.", "r²SCAN+U single point with Berry-phase polarisation, 11 runs (11 atoms, 5×5×5 k-mesh, spin-polarised): 10 to 74 s each on 16 vCPUs, summing to 4.5 min.", "HSE06 single point (11 atoms, 16 k-points, spin-polarised): 57 s on 16 vCPUs (AMD EPYC).", "HSE06 DFPT permittivity and Born charges with their ground state (11 atoms, 16 k-points, further k-points of its own for the field's response, spin-polarised): 2.2 min on 16 vCPUs (AMD EPYC).", "Together these used 3.7 vCPU-hours."]}}